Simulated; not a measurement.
{"formula": "Mn2Rh9Ir", "space_group": "P4/mmm", "property": "electric field gradients and quadrupole couplings", "method": {"name": "r²SCAN", "program": "dft", "known_error": "In our tests on 74 crystals, none a known magnet or with a U, 83 quadrupole couplings lay typically 10% from the measured ones, but small ones can be far off, and in four salts with nearly degenerate d orbitals Fe's Mössbauer splittings were mostly 1.6 to 3 times too large."}, "notes": ["Spin–orbit coupling is left out, which can move the gradients at and beside Ir. In our tests it moved some heavy elements' by next to nothing, and Bi's in Bi₂Se₃ by over half.", "The gradients are those of the magnetic state, whose order, uneven filling of the orbitals or slight distortion can give a site a gradient or an asymmetry that the structure's symmetry forbids.", "The remaining notes are on the crystal's structure and ground state.", "r²SCAN can give a metal moments that are too large, or that the real one lacks, and can choose the wrong order."], "caution": "Some of these results are doubtful; see the notes after them.", "structure": {"cell": {"a": 3.797, "c": 11.456}, "sites": [["Mn", "2g", 0, 0, 0.3352], ["Rh", "1c", 0.5, 0.5, 0], ["Rh", "2e", 0, 0.5, 0.5], ["Rh", "2h", 0.5, 0.5, 0.3332], ["Rh", "4i", 0, 0.5, 0.165], ["Ir", "1a", 0, 0, 0]], "relaxed_in": "r²SCAN", "starting_structure": "a calculated one from the Alexandria database"}, "values": {"sites": null}, "ground_state": {"method": "r²SCAN", "program": "dft", "energy_above_hull_meV_per_atom": 14, "magnetic_order": "antiferromagnetic"}, "notes_on_the_results": {"notes": ["The gradients are for atoms at rest. Vzz is the tensor's principal value of largest size, in 10²¹ V/m², and η its asymmetry. C_Q is the size of eQVzz/h, for ¹⁹¹Ir, which has spin 3/2 and Q = +816 mb (Stone, IAEA, INDC(NDS)-0833, 2021). A site's number counts its element's sites in the structure's order. None is given as a value, since a gradient at Ir didn't settle.", "The gradient at Ir didn't settle, since its Vzz of about −1.02 changes by 0.41 on a coarser mesh of k-points.", "Vzz at other sites: Mn −0.50, Rh1 −0.32, Rh2 −1.05, Rh3 −1.76, Rh4 +0.75 (with η = 0.96, so of unsure sign). Vzz at Rh1 is unsure, since it changes much with the k-points.", "At another element's site that isn't called unsure, a coarser mesh of k-points may change the gradient by up to a quarter, or by 0.04 × 10²¹ V/m² where it is small."]}, "run_times": {"this_property": ["r²SCAN single point with electric field gradients, 2 runs (12 atoms, spin-polarised, 800 eV cutoff): 88 s (486 k-points) and 2.5 min (1,152 k-points) on 16 vCPUs (AMD EPYC)."]}}